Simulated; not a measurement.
{"formula": "CaWO4", "space_group": "Cmc2_1", "property": "dielectric response", "method": {"name": "r²SCAN perturbation theory, at 0 K", "program": "dft"}, "notes": ["The indices and the reflectance, at normal incidence, hold well below the gap and above the vibrations, and the polarisability is by Clausius and Mossotti's relation. A single permittivity is a mean over directions, and the single index and the reflectance follow from the mean electronic permittivity. The principal indices are listed lowest first, and the birefringence is their spread.", "Tensors have x along a and y in the plane of a and b, and a Born tensor is that of the atom at its site's listed position, with a row for each direction of the field. An element's sites are numbered in the structure's order.", "The listed frequencies are harmonic, at Γ and transverse, with each degenerate set given once, and a negative one is imaginary. Stability away from Γ wasn't calculated.", "The values leave out spin–orbit coupling.", "The remaining notes are on the crystal's structure and ground state.", "The gap in r²SCAN is typically 20 to 30% too narrow, by our tests."], "caution": "Some of these results are doubtful; see the notes after them.", "values": {"static_permittivity": null, "electronic_permittivity": 4.72, "ionic_permittivity": null, "refractive_index": 2.17, "principal_refractive_indices": [2.12, 2.12, 2.275], "birefringence": 0.155, "reflectance_below_the_gap": 0.137, "electronic_polarisability_Å3_per_formula_unit": 10.2, "static_permittivity_tensor": null, "electronic_permittivity_tensor": [[5.17, 0, 0], [0, 4.49, 0], [0, 0, 4.5]], "born_charges_e": [{"site": "Ca", "mean": 2.71, "tensor": [[2.51, 0, 0], [0, 2.87, 0.39], [0, 0.04, 2.76]]}, {"site": "W", "mean": 8.25, "tensor": [[10.16, 0, 0], [0, 7.24, 0.54], [0, -0.77, 7.36]]}, {"site": "O1", "mean": -3.25, "tensor": [[-7.34, 0, 0], [0, -1.08, 0.05], [0, -0.15, -1.32]]}, {"site": "O2", "mean": -2.69, "tensor": [[-2.11, 0, 0], [0, -3.41, 0.79], [0, 1.04, -2.54]]}, {"site": "O3", "mean": -2.25, "tensor": [[-1.61, 0, 0], [0, -2.21, -1.15], [0, -1.23, -2.92]]}, {"site": "O4", "mean": -2.79, "tensor": [[-1.6, 0, 0], [0, -3.4, -1.86], [0, -2.27, -3.35]]}], "infrared_active_frequencies_cm-1": [-151, 70, 120, 133, 154, 162, 179, 211, 245, 261, 283, 294, 296, 304, 365, 369, 379, 389, 445, 453, 601, 612, 621, 699, 760, 854, 899], "permittivity_that_each_adds": null, "other_optical_frequencies_cm-1": [-83, 153, 227, 297, 351, 604], "highest_polar_longitudinal_frequency_cm-1": 906}, "measured": ["Measured on CaWO4 (scheelite, I41/a): electronic permittivity 3.65 (in the basal plane).", "Measured on CaWO4 (I41/a): electronic permittivity 3.5 (single crystal, along c).", "Measured on CaWO4 (I41/a): highest zone-centre phonon 911 cm⁻¹ (room-temperature Raman scattering).", "Measured on CaWO4 (scheelite, I41/a): highest zone-centre phonon 912 cm⁻¹ (single crystal, Raman, Ag mode).", "Measured on CaWO4 (scheelite, I41/a): highest zone-centre phonon 912 cm⁻¹ (quoted from earlier observation).", "Measured on CaWO4 (tetragonal, I41/a): refractive index 1.92 (anisotropic).", "Measured on CaWO4 (I41/a): refractive index 1.92 (at 430 nm).", "Measured on CaWO4 (scheelite, I41/a): refractive index 1.92 (at 589 nm, mean index).", "Measured on CaWO4 (scheelite, I41/a): size of the birefringence 0.016 (at 589 nm, natural).", "Measured on CaWO4 (scheelite, I41/a): size of the birefringence 0.017 (single crystal, natural gem mineral)."], "structure": {"cell": {"a": 3.822, "b": 14.762, "c": 5.465}, "sites": [["Ca", "4a", 0, 0.1806, 0], ["W", "4a", 0, 0.4105, 0.0505], ["O", "4a", 0, 0.0865, 0.5879], ["O", "4a", 0, 0.3059, 0.2566], ["O", "4a", 0, 0.3418, 0.7792], ["O", "4a", 0, 0.4785, 0.389]], "relaxed_in": "r²SCAN", "starting_structure": "a calculated one from the Alexandria database"}, "ground_state": {"method": "r²SCAN", "program": "dft", "energy_above_hull_meV_per_atom": 102, "magnetic_order": "none"}, "notes_on_the_results": {"notes": ["The static permittivity is too unsure to count as a result. A vibration at Γ is imaginary, at 151i cm⁻¹, so in r²SCAN the crystal would distort, unless zero-point motion or heat holds it. The ions' response holds only at a minimum. Moving the atoms along the vibration at 151i cm⁻¹ would lower the space group to Cc. From the electrons and the real vibrations alone, the static permittivity would be 20.1 along a, 55.8 along b and 25.7 along c, with a mean of 33.9. That leaves out a polar vibration that came out imaginary or at zero, so a real crystal's value may be far higher for a field along that vibration's dipole.", "The lowest optical vibration's kinetic energy is 61% O and 32% W, and the highest one's 99% O.", "By site, the lowest vibration's kinetic energy is 32% W, 27% O4, 13% O2 and 12% O1.", "The remaining notes are on the crystal's structure and ground state.", "The crystal lies 102 meV per atom above another structure of this formula, a measured one (COD 9009627) in space group I4_1/a."], "on_the_method": {"known_error": "In our tests against measurements, in r²SCAN, electronic permittivities under 5, in transition metals' compounds, were typically 10% off (4 crystals)."}}, "run_times": {"this_property": ["r²SCAN DFPT Γ-point phonons, permittivity and Born charges with their ground state (12 atoms, 60 k-points, 200-point k-mesh for the density and further k-points of its own for the field's response): 63 s on 16 vCPUs (Intel Xeon)."]}}